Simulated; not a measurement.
{"formula": "CaVAs2O7", "space_group": "P2_1/c", "property": "Bader charges", "method": {"name": "r²SCAN+U (U = 1 eV on V), with Bader's analysis of the density", "program": "our DFT code", "known_error": "In our tests on over 100 crystals, our DFT code's and VASP's mean charges of an element differed by 0.01 e in the median, and by about 0.3 e at most, in perchlorates, where our DFT code's match a calculation with all the electrons."}, "notes": ["Sites are numbered by element in the order of the structure's list, and are given only where an element's atoms differ by 0.05 e or more.", "A Bader charge is not an oxidation state: in a salt it's usually smaller, and in an alloy it also counts how the atoms share the space.", "Our own script averages the atoms' charges, and gives any maximum of the density on a bond between two like atoms of a non-metal or metalloid to those atoms.", "The remaining notes are on the crystal's structure and ground state.", "r²SCAN+U can choose the wrong magnetic order, or give one to a crystal that really has none.", "A U can give moments to a compound with one d electron that really has none, as it does the metal SrVO₃, and VO₂, whose ions really pair."], "caution": "The crystal's structure or ground state is in some doubt; see the notes after the results.", "structure": {"cell": {"a": 8.083, "b": 8.401, "c": 10.384, "beta": 119.64}, "sites": [["Ca", "4e", 0.2408, 0.0678, 0.1039], ["V", "4e", 0.2966, 0.0608, 0.7114], ["As", "4e", 0.0348, 0.7491, 0.7414], ["As", "4e", 0.4335, 0.6959, 0.0352], ["O", "4e", 0.0455, 0.6099, 0.6307], ["O", "4e", 0.1088, 0.5714, 0.2178], ["O", "4e", 0.1829, 0.2559, 0.7731], ["O", "4e", 0.172, 0.7123, 0.9299], ["O", "4e", 0.2576, 0.1616, 0.5657], ["O", "4e", 0.4497, 0.6089, 0.1944], ["O", "4e", 0.4727, 0.6066, 0.6083]], "relaxed_in": "r²SCAN+U (U = 1 eV on V)", "starting_structure": "a calculated one from the Materials Project"}, "values": {"mean_charges_e": {"Ca": 1.66, "V": 2.15, "As": 2.34, "O": -1.21}, "charges_of_unlike_sites_e": {"As1": 2.86, "As2": 1.82, "O1": -1.28, "O2": -1.24, "O3": -1.26, "O4": -1.22, "O5": -0.97, "O6": -1.27, "O7": -1.25}, "mean_basin_volumes_Å3": {"Ca": 12.7, "V": 8.0, "As": 12.3, "O": 15.4}}, "ground_state": {"method": "r²SCAN+U", "program": "our DFT code", "energy_above_hull_meV_per_atom": 59, "magnetic_order": "antiferromagnetic", "kind_of_order_is_decided_in_this_method": false}, "notes_on_the_results": {"notes": ["The remaining notes are on the crystal's structure and ground state.", "The magnetic order is undecided, since the lowest states are too close to rank with confidence.", "The gap depends on the order: in r²SCAN+U and on the same k-points, another state, with a net moment of 1.0 μB per formula unit, has a gap that is 0.06 eV narrower."]}, "run_times": {"this_property": ["Our DFT code, r²SCAN+U single point with Bader charges (44 atoms, 60 k-points, spin-polarised): 4.4 min on 16 vCPUs (Intel Xeon)."]}}